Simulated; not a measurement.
{"formula": "Mg2BeCl6", "space_group": "C2/c", "property": "refractive index and optical absorption", "method": {"name": "r²SCAN+rVV10 by independent particles, moved to HSE06's gap, without excitons, local fields, phonons or spin–orbit coupling", "program": "dft", "known_error": "In our tests on 54 crystals with direct gaps over 1.2 eV, it missed the refractive index measured below the gap by 3% on average, while Abbe numbers were about a quarter too high, and absorption near the edge was often only half the measured."}, "notes": ["The onsets rest on HSE06's gap, which is too narrow in such halides, and leave out excitons, which lower a real edge and so take back part of that error. In our tests on five, that gap lay from 1.5 eV under the measured edge of absorption to 0.3 above it.", "The remaining notes are on the crystal's structure and ground state.", "The gap of a halide in r²SCAN+rVV10 is typically 25 to 35% too narrow, by our tests."], "caution": "The crystal's structure or ground state is in some doubt; see the notes after the results.", "values": {"refractive_index_at_long_wavelengths": 1.64, "electronic_permittivity": 2.7, "refractive_index_at_589_nm": 1.66, "refractive_index_at_589_nm_by_polarisation": {"at 51° from c": 1.65, "along b": 1.66, "at 21° from a": 1.67}, "birefringence_at_long_wavelengths": 0.016, "birefringence_at_589_nm": 0.016, "abbe_number": 51, "onset_of_direct_absorption_at_1_per_μm_eV": 6.89, "onset_above_band_gap_eV": 0.11, "onset_of_direct_absorption_at_10_per_μm_eV": 7.63, "direct_absorption_at_589_nm_per_μm": 0, "efficiency_of_an_ideal_solar_cell_0.5_μm_thick_by_direct_absorption_percent": 0.0}, "structure": {"cell": {"a": 12.875, "b": 13.299, "c": 5.889, "beta": 119.4}, "sites": [["Mg", "8f", 0.2076, 0.0907, 0.3997], ["Be", "4e", 0, 0.315, 0.25], ["Cl", "8f", 0.1027, 0.4005, 0.5677], ["Cl", "8f", 0.109, 0.236, 0.1565], ["Cl", "8f", 0.1505, 0.0726, 0.7185]], "relaxed_in": "r²SCAN+rVV10", "starting_structure": "a calculated one from the Alexandria database"}, "ground_state": {"method": "r²SCAN+rVV10", "program": "dft", "energy_above_hull_meV_per_atom": 94, "magnetic_order": "none"}, "notes_on_the_results": {"notes": ["Every transition is moved up by 0.73 eV, which makes the least direct gap 6.84 eV, as in HSE06. The band gap in HSE06 is 6.78 eV, and without phonons nothing is absorbed between the two.", "The transition across r²SCAN+rVV10's least direct gap, at Γ, is allowed: its Kane energy 2|p|²/m is 2.44 eV, as a mean over polarisations. Another strong transition lies only 0.05 eV higher, and isn't counted.", "Some polarisation reaches 1 per μm at 6.85 eV, and at 7.18 eV all of them do, a spread of 0.33 eV. The first polarisation lies at 51° from c and the last at 21° from a, 90° apart.", "Up to 14 eV, the mean ε₂, smoothed by 0.1 eV, has a peak of 4.9 at 11.1 eV.", "The remaining notes are on the crystal's structure and ground state.", "The crystal's relaxation moved far from the starting structure."]}, "run_times": {"this_property": ["HSE06 single point with band energies (18 atoms, 18 k-points, bands at 5 k-points): 10 s on 16 vCPUs (AMD EPYC).", "r²SCAN+rVV10 single point with independent-particle optics (18 atoms, 45 k-points, 151 bands, k·p interpolation between the k-points): 30 s on 16 vCPUs (Intel Xeon).", "r²SCAN+rVV10 single point with independent-particle optics (18 atoms, 45 k-points, 1 k-point for the optics, 51 empty bands): 23 s on 16 vCPUs (Intel Xeon).", "Together these used 17 vCPU-minutes."]}}